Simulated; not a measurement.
{"formula": "SrAl12O19", "space_group": "P6_3/mmc", "property": "electronic permittivity and Born charges", "method": {"name": "HSE06 perturbation theory, with the ions held, on the structure from r²SCAN", "program": "dft", "known_error": "In our tests of HSE06 on 19 crystals without moments, the electronic permittivity was typically 2% from the measured one, and at worst 35% too low."}, "notes": ["The indices and the reflectance, at normal incidence, hold well below the gap and above the vibrations, and the polarisability is by Clausius and Mossotti's relation. A single permittivity is a mean over directions, and the single index and the reflectance follow from the mean electronic permittivity. The principal indices are listed lowest first, and the birefringence is their spread.", "Tensors have x along a and y in the plane of a and b, and a Born tensor is that of the atom at its site's listed position, with a row for each direction of the field. An element's sites are numbered in the structure's order.", "The remaining notes are on the crystal's structure and ground state.", "The gap in r²SCAN is typically 20 to 30% too narrow, by our tests."], "caution": "Some of these results are doubtful; see the notes after them.", "structure": {"cell": {"a": 5.572, "c": 21.921}, "sites": [["Sr", "2c", "1/3", "2/3", 0.25], ["Al", "2a", 0, 0, 0], ["Al", "2b", 0, 0, 0.25], ["Al", "4f", "1/3", "2/3", 0.5284], ["Al", "4f", "1/3", "2/3", 0.6906], ["Al", "12k", 0.1682, 0.3364, 0.1088], ["O", "4e", 0, 0, 0.1496], ["O", "4f", "1/3", "2/3", 0.0543], ["O", "6h", 0.8184, 0.6368, 0.25], ["O", "12k", 0.1548, 0.3096, 0.552], ["O", "12k", 0.4976, 0.9952, 0.1482]], "relaxed_in": "r²SCAN", "starting_structure": "a calculated one from the Materials Project"}, "values": {"electronic_permittivity": 3.05, "refractive_index": 1.75, "principal_refractive_indices": [1.745, 1.748, 1.748], "birefringence": 0.003, "reflectance_below_the_gap": 0.074, "electronic_polarisability_Å3_per_formula_unit": 28.6, "electronic_permittivity_tensor": [[3.06, 0, 0], [0, 3.06, 0], [0, 0, 3.05]], "born_charges_e": [{"site": "Sr", "mean": 2.59, "tensor": [[2.53, 0, 0], [0, 2.53, 0], [0, 0, 2.71]]}, {"site": "Al1", "mean": 2.88, "tensor": [[2.8, 0, 0], [0, 2.8, 0], [0, 0, 3.06]]}, {"site": "Al2", "mean": 2.91, "tensor": [[2.68, 0, 0], [0, 2.68, 0], [0, 0, 3.38]]}, {"site": "Al3", "mean": 2.93, "tensor": [[2.9, 0, 0], [0, 2.9, 0], [0, 0, 2.97]]}, {"site": "Al4", "mean": 3.08, "tensor": [[3.06, 0, 0], [0, 3.06, 0], [0, 0, 3.12]]}, {"site": "Al5", "mean": 2.88, "tensor": [[2.87, 0, 0], [0, 3.07, 0.05], [0, 0.07, 2.7]]}, {"site": "O1", "mean": -1.93, "tensor": [[-1.84, 0, 0], [0, -1.84, 0], [0, 0, -2.12]]}, {"site": "O2", "mean": -2.02, "tensor": [[-1.87, 0, 0], [0, -1.87, 0], [0, 0, -2.32]]}, {"site": "O3", "mean": -2.03, "tensor": [[-1.76, 0, 0], [0, -2.43, 0], [0, 0, -1.88]]}, {"site": "O4", "mean": -1.99, "tensor": [[-1.85, 0, 0], [0, -2.19, 0.11], [0, 0.11, -1.94]]}, {"site": "O5", "mean": -1.96, "tensor": [[-1.93, 0, 0], [0, -2.05, -0.27], [0, -0.32, -1.9]]}]}, "measured": ["Measured: refractive index 1.702 (at 589 nm, middle principal value).", "Measured: refractive index 1.694 (at 589 nm, least principal value)."], "ground_state": {"method": "r²SCAN", "program": "dft", "energy_above_hull_meV_per_atom": 0, "magnetic_order": "none"}, "notes_on_the_results": {"notes": ["The structure's stability wasn't tested in HSE06. In r²SCAN a vibration at Γ is imaginary, at 114i cm⁻¹."]}, "run_times": {"this_property": ["HSE06 single point (64 atoms, 9 k-points): 1.7 min on 16 vCPUs (AMD EPYC).", "HSE06 DFPT permittivity and Born charges with their ground state (64 atoms, 9 k-points): 9.3 min on 16 vCPUs (Intel Xeon).", "Together these used 2.9 vCPU-hours."]}}